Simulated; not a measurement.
{"formula": "YZrAs2", "space_group": "R-3m", "property": "orbital make-up of the electronic states", "method": {"name": "r²SCAN, with Löwdin's projections of the states", "program": "our DFT code", "known_error": "In our tests on 61 crystals, our DFT code and VASP agreed within 0.05 eV on a centre and 1 point on a share nine times in ten, but another choice of orbitals often changes a share by 10 to 60% of itself, and typically moves a centre by 0.1 eV, or by 0.3 for an early metal's d and 0.7 for a metal's p."}, "notes": ["Our DFT code projects the states on free atoms' orbitals, made orthogonal by Löwdin's method, and our own script averages over energy, so counts and shares are approximate.", "A shell's centre is the mean energy of the middle 80% of its filled states, over all its element's atoms, and its marks are the means around their 10% and 90% points. Its count includes its share of the bonds, so a formally empty shell has one too.", "Energies are from the Fermi level, and states are counted down to −17 eV. A shell may have gaps between its marks, so its centre is a mean and needn't be a level. Weight in a distant band can pull a mark far out, and the centre too.", "Densities of states are of both spins, and are converged to about 5%, except beside narrow peaks and in dips. Those at the Fermi level are averaged over about 0.1 eV, so beside a steep edge they take in its tail.", "The rest of the states lies in shells that aren't named, such as most elements' outer s, or in no orbital, as between the atoms. Most metals' empty p shells aren't projected on, so their neighbours' counts and shares take in part of that weight.", "The d shell of Y is wide enough to take in part of the neighbours' states, so its weight in the filled states and at the Fermi level can be too high."], "structure": {"cell": {"a": 3.961, "c": 19.627}, "sites": [["Y", "3a", 0, 0, 0], ["Zr", "3b", 0, 0, 0.5], ["As", "6c", 0, 0, 0.2454]], "relaxed_in": "r²SCAN", "starting_structure": "a calculated one from the Alexandria database"}, "values": {"filled_shells": {"Y 4d": {"electrons_per_atom": 2.1, "centre_eV": null, "lower_mark_eV": null, "upper_mark_eV": -1.0}, "Zr 4d": {"electrons_per_atom": 2.9, "centre_eV": -3.22, "lower_mark_eV": null, "upper_mark_eV": -0.5}, "As 4s": {"electrons_per_atom": 1.5, "centre_eV": -11.5, "lower_mark_eV": -12.1, "upper_mark_eV": -10.7}, "As 4p": {"electrons_per_atom": 3.9, "centre_eV": -3.5, "lower_mark_eV": -4.9, "upper_mark_eV": -2.1}}, "states_at_the_fermi_level_per_eV_per_atom": 0.44, "mean_states_per_eV_per_atom_in_ranges_from_the_fermi_level": {"−1.5 to 0 eV": 0.19, "−0.3 to 0 eV": 0.35, "0 to 0.3 eV": 0.45, "0 to 1.5 eV": 0.55}, "shares_at_the_fermi_level_percent": {"Zr 4d": 60, "Y 4d": 21, "As 4p": 14, "As 4s": 1, "the rest": 5}, "states_at_the_fermi_level_per_eV_per_atom_of_its_element": {"Y 4d": 0.36, "Zr 4d": 1.06, "As 4s": 0.007, "As 4p": 0.12}}, "ground_state": {"method": "r²SCAN", "program": "our DFT code", "energy_above_hull_meV_per_atom": 26, "magnetic_order": "none"}, "notes_on_the_results": {"notes": ["Part of Y 4d lies far down, among the s bands, which pull its lower mark down to −9.8 eV, and can pull its centre too, which comes out at −3.62 eV, so neither is given as a value.", "Part of Zr 4d lies far down, among the s bands, which pull its lower mark down to −7.9 eV, so that isn't given as a value.", "Within 1.5 eV of the Fermi level the density of states, per eV and atom and averaged over about 0.1 eV, is highest (1.07) at the upper end of that range. Within 1.5 eV of the Fermi level it is lowest (0.11) at −1.30 eV."]}, "run_times": {"this_property": ["Our DFT code, r²SCAN single point with density of states (4 atoms, 11×11×11 k-mesh, 19×19×19 k-mesh for the density of states): 12 s on 16 vCPUs (AMD EPYC)."]}}